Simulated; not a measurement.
{"property": "XPS core-level shifts at a defect", "host": "α-quartz SiO₂", "formula": "SiO2", "space_group": "P3_221", "defect": "S on a site of O", "symbol": "S_O(+2)", "charge": 2, "series": ["Core-level shifts of the host's atoms around a guest on a site of O in α-quartz SiO₂"], "method": "Every value is calculated by DFT, and not measured, in the plane-wave PAW program VASP 6.6.1. The cell has 144 sites, on a lattice from r²SCAN in our DFT code, with one mean-value k-point, a cutoff of 410 eV and the PAW files O, S_GW and Si_GW. The start is the lowest state of this charge in an earlier search of many sites, shapes and spins, in r²SCAN and HSE06. Its relaxation is in the meta-GGA r²SCAN, as a closed shell. That state's bonds, charges and core levels are used to choose at most three atoms, within 5.5 Å of the defect. On that structure, r²SCAN, the screened hybrid HSE06 and the GGA PBEsol give each one's binding energy as the difference of two total energies (ΔSCF), without and with a whole core hole. Its electron leaves the cell, the valence electrons relax, and the atoms and the other core electrons are held. The hole has no spin, and there is no spin–orbit coupling. Such an energy holds a constant of the PAW file, so only its shift is given, from a reference in the same supercell. Our own code aligns each cell with the perfect one by its far atoms' core levels, and takes out the potential of a charged defect's images, as Kumagai and Oba's point charges (Phys. Rev. B 89, 195205) in the crystal's calculated static permittivity. Bader charges are from critic2, with the smooth valence density summed in the whole density's basins, so they can differ from all-electron ones. The warm-ups start from neutral atoms' density, which in a charged cell draws a harmless warning from VASP's mixer (BRMIX).", "definitions": "A positive shift is to a higher binding energy. It's that between two peaks of one sample, with one Fermi level, in the limit of few defects. A defect that moves the Fermi level also moves all the peaks together, which isn't counted. A charged defect's own potential is counted, with no screening by free carriers or by a nearby defect of the other sign. The initial-state part is from the Kohn–Sham core level in the ground state, and the screening part is the rest, which is negative where the electrons screen the hole better than at the reference. The final state is the one that an SCF with a closed shell reached, and there are no satellites, widths or intensities. Few atoms lie beside a dilute defect, so a shift doesn't show that its peak could be seen. A small v is a vacancy.", "lab_check": "This method missed its lab check, whose mark was a mean miss of 25%. On 36 shifts of a host's atom with one or two known bonds changed, r²SCAN's mean miss was 0.63 eV, or 56% of the measured shifts' mean size (59% in HSE06 and 52% in PBEsol). Of the 34 that were measured at 0.3 eV or more, it gave 33 the right sign and 1 almost no shift, but it gave the smaller shift of Si–H in silicon the wrong sign. All are lines of O, C, Si, Ge or As, so no metal's line was checked, and none was measured at a lone defect in a bulk crystal. They are of the same bond at a surface, at an interface or in a film, where its strain, screening and charge differ. Our shift was too large in 13 of the 14 where our defect was charged (mostly O–H), and too small in 15 of the 22 where it was neutral. On 6 shifts between two forms of a guest, mostly in heavily doped or implanted samples, r²SCAN's mean miss was 2.55 eV (89%), with every sign right. Most of that miss is from two shifts in SiO₂ between forms of opposite charge, which it made about 2.5 times too large.", "known_error": "In our tests in r²SCAN, a cell about twice as large moved 35 shifts at 16 charged defects by a mean 0.02 eV (1.5% of their mean size) and at most 0.08, and 12 shifts at 6 neutral ones by a mean 0.04 eV (6%) and at most 0.15, at a deep defect in silicon. A cutoff of 600 eV with harder PAW files for the light elements moved 20 shifts by a mean 0.01 eV (0.7%). Like atoms' core levels in the perfect cells differ by up to 0.04 eV, and mostly by under 0.01, so a shift of under 0.1 eV means little. Searching 61 defects again, with three times the random moves, found a lower state at 7 of their 183 stable charges (4%).", "notes": ["In the search for starts, the same atoms had a lower state as another defect, so this one is metastable.", "In our tests on a few gas molecules, the frozen core of this PAW file for S made S 2p shifts about 6% larger than all-electron ΔSCF's in PySCF.", "In our tests on a few gas molecules, the frozen core of this PAW file for Si made Si 2p shifts about 10% larger than all-electron ΔSCF's in PySCF with bonds to F or Cl, and about 20% with bonds to O."], "lines": [{"line": "S 2p", "atom": "S1", "which": "the defect's own S", "neighbours_in_r²SCAN": "1 O at 1.78 Å and 2 Si at 2.27 to 2.35 Å", "Bader_charge_in_r²SCAN_e": -0.22, "against": "the line of S_O(0) in the same crystal", "no_value": {"r²SCAN": "With the core hole, the far atoms feel about half of the usual charge or less, by a rough test of ours. So unless a filled defect level is only polarised, the valence band may have given the defect much of an electron, leaving a hole spread over the cell, whose energy this cell can't give."}}, {"line": "Si 2p", "atom": "Si3", "which": "the Si whose bonds the defect changes most, or one of several such, which is on or near a site of its own, 1.8 Å from the nearest part of the defect", "neighbours_in_r²SCAN": "3 O at 1.58 to 1.59 Å and 1 S at 2.35 Å", "Bader_charge_in_r²SCAN_e": 3.11, "against": "the line of Si in the perfect crystal", "shift_eV": {"r²SCAN": 2.08, "HSE06": 2.21, "PBEsol": 2.03}, "agreement_between_methods": "The three methods agree on the sign. They span 0.18 eV, or 9% of their mean size.", "parts_in_r²SCAN_eV": {"initial_state": 2.52, "screening": -0.44}, "alignment_and_images_included_in_r²SCAN_eV": 1.5, "reference_sites_in_r²SCAN": [{"neighbours": "4 O at 1.61 to 1.62 Å", "Bader_charge_e": 3.23}]}, {"line": "O 1s", "atom": "O2", "which": "the O whose bonds the defect changes most, or one of several such, which is on or near a site of its own, 1.8 Å from the nearest part of the defect", "neighbours_in_r²SCAN": "1 S at 1.78 Å and 2 Si at 1.80 to 1.86 Å", "Bader_charge_in_r²SCAN_e": -1.35, "against": "the line of O in the perfect crystal", "note": "With the hole the lowest empty level lies only 0.06 eV in r²SCAN and 0.03 eV in PBEsol above the highest filled one, at this k-point, and the far atoms feel only part of the charge that they do of a hole in the perfect crystal (64% in r²SCAN and 56% in PBEsol). So some charge may have fallen towards that hole, or another final state may lie close by, and this shift is less sure.", "shift_eV": {"r²SCAN": 3.99, "HSE06": 4.21, "PBEsol": 3.79}, "agreement_between_methods": "The three methods agree on the sign. They span 0.42 eV, or 11% of their mean size.", "parts_in_r²SCAN_eV": {"initial_state": 5.27, "screening": -1.28}, "alignment_and_images_included_in_r²SCAN_eV": 1.48, "reference_sites_in_r²SCAN": [{"neighbours": "2 Si at 1.61 to 1.62 Å", "Bader_charge_e": -1.62}]}], "structure_in_r²SCAN": {"shape": "One S lies between the sites, with 1 O at 1.78 Å and 2 Si at 2.27 to 2.35 Å. A 2-fold site of O is empty, 1.09 Å from the S.", "largest_force_eV_per_Å": 0.02, "triplet_above_the_closed_shell_at_this_structure_and_k_point_eV": 2.57, "nearest_and_most_shifted_atoms": {"columns": "atom, x, y and z (Å from the defect's middle), Bader charge (e), and initial-state shift (eV; O 1s, S 2p and Si 2p) from its own site in the perfect crystal, or for one of the defect's own atoms from its reference", "rows": ["S1 0.025 -0.533 0.109 -0.22 +5.60", "O2 -0.163 -2.247 -0.327 -1.35 +5.27", "Si3 1.077 0.857 -1.467 +3.11 +2.52", "Si4 -1.867 0.656 0.523 +3.13 +2.51", "O5 -1.120 1.734 1.410 -1.58 +2.45", "O6 0.189 2.146 -1.727 -1.59 +2.21", "O7 2.355 1.140 -0.576 -1.59 +2.27", "O8 -2.583 1.230 -0.775 -1.60 +2.16", "O9 1.321 -2.488 1.878 -1.61 +2.07", "O10 1.164 -0.079 -2.736 -1.60 +2.18", "O11 -2.703 -0.442 1.269 -1.61 +2.04", "Si12 0.987 -3.366 0.607 +3.21 +2.54", "O13 -2.076 -1.634 -1.921 -1.61 +2.13", "O14 1.150 -0.166 3.043 -1.61 +1.39", "Si15 -1.590 -2.951 -1.175 +3.21 +2.65", "O16 3.035 -0.643 1.248 -1.61 +1.56"]}, "references": {"S_O(0)": "One S lies 0.62 Å from a 2-fold site of O, with 2 Si at 2.07 to 2.08 Å."}, "primitive_cell_Å": ["4.9192 0.0000 0.0000", "-2.4596 4.2602 0.0000", "0.0000 0.0000 5.4160"], "supercell_matrix": [[-2, 1, 0], [-2, -3, 0], [2, 1, 2]], "nearest_image_Å": 13}, "run_times": ["r²SCAN relaxation in VASP, with core levels and a triplet's single point, 2 runs (144 atoms): 1,384 to 1,641 s each on 16 vCPUs (AMD EPYC).", "r²SCAN relaxation of the perfect cell in VASP, with core levels and Bader charges (144 atoms): 271 s on 16 vCPUs (Intel Xeon).", "r²SCAN single point in VASP, and its Bader charges in critic2, 3 runs (144 atoms): 183 to 230 s each on 16 vCPUs (AMD EPYC).", "r²SCAN single points without a core hole and with each, in VASP, from a semilocal warm-up, 4 runs (144 atoms): 248 to 646 s each on 16 vCPUs (AMD EPYC, Intel Xeon).", "HSE06 single point without a core hole, in VASP, from a semilocal warm-up, 2 runs (144 atoms): 590 to 608 s each on 16 vCPUs (AMD EPYC, Intel Xeon).", "HSE06 single point with a core hole, in VASP, from a semilocal warm-up, 4 runs (144 atoms): 911 to 1,200 s each on 16 vCPUs (AMD EPYC).", "PBEsol single points without a core hole and with each, in VASP, from a semilocal warm-up, 3 runs (144 atoms): 152 to 899 s each on 16 vCPUs (AMD EPYC).", "PBEsol single point without a core hole, in VASP, from a semilocal warm-up (144 atoms): 74 s on 16 vCPUs (Intel Xeon)."]}